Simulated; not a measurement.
{"formula": "Ba2Mg3Pt2", "space_group": "C2/m", "property": "optical response and colour of a metal", "method": {"name": "r²SCAN", "program": "dft", "known_error": "In our tests on 21 metals, its reflectance near 633 nm missed the measured one by 4 percentage points in the median, but by 19 to 28 in copper, TiN and AuAl₂, and in an earlier test by 38 in VN."}, "notes": ["The spectrum is that of independent particles, without local fields or spin–orbit coupling. The free electrons' damping isn't calculated, but taken as 0.1 eV. The transitions between bands are smeared by 0.1 eV, and their lifetimes, which would smooth peaks and dips, are left out.", "A reflectance is a flat surface's at normal incidence, and the colour is that of its mirror reflection in daylight. They and ε are means over polarisations. The film is free-standing and has that mean ε, and the sunlight is AM1.5G. The sphere is far smaller than the wavelength, and a value for a range is a mean over photon energy.", "The lowest plasmon is taken as the first energy at which ε₁ rises through zero with an ε₂ under 2, or under 5 if that zero is sharp. The strongest peak of energy loss can lie far higher."], "structure": {"cell": {"a": 11.782, "b": 4.367, "c": 8.169, "beta": 117.61}, "sites": [["Ba", "4i", 0.3613, 0, 0.2252], ["Mg", "2a", 0, 0, 0], ["Mg", "4i", 0.1547, 0, 0.427], ["Pt", "4i", 0.3617, 0, 0.7837]], "relaxed_in": "r²SCAN", "starting_structure": "a calculated one from the Alexandria database"}, "values": {"unscreened_plasma_energy_of_free_electrons_eV": 3.18, "least_unscreened_plasma_energy_over_polarisations_eV": 2.67, "polarisation_of_plasmon_and_onset": "in the direction in which the crystal conducts best", "lowest_plasmon_eV": 7.12, "interband_onset_eV": null, "reflectance_percent": {"450 nm": 44, "550 nm": 54, "633 nm": 57, "650 nm": 58}, "permittivity_at_633_nm": {"ε1": -6.1, "ε2": 13}, "interband_ε2": {"0.5 eV": 55, "0.75 eV": 43, "1 eV": 33, "1.25 eV": 28, "1.5 eV": 20, "2 eV": 12, "3 eV": 8.1, "5 eV": 4.1}, "plasmonic_quality_−ε1/ε2_at_633_nm": 0.47, "colour_CIELAB": {"L*": 78, "a*": 0, "b*": 10, "C*": 10}, "sunlight_absorbed_by_an_opaque_piece_percent": 42, "daylight_through_a_10_nm_film_percent": 38, "width_of_hyperbolic_range_eV": 0.0, "absorption_of_a_small_sphere_in_water_um2_per_um3": {"400 to 700 nm": 25, "700 to 1350 nm": 6.3}, "mean_interband_ε2_from_800_to_2500_nm": 35}, "ground_state": {"method": "r²SCAN", "program": "dft", "energy_above_hull_meV_per_atom": 43, "magnetic_order": "none"}, "notes_on_the_results": {"notes": ["The free electrons' plasma energy is 3.18 eV (3.6 along b, 3.2 at 52° from a and 2.7 at 25° from c). The plasmon is given for light polarised in the direction in which the crystal conducts best. With the transitions between bands, the lowest plasmon lies at 7.12 eV, where that polarisation's ε₁ rises through zero and ε₂, with the free electrons' part, is 1.6.", "For light polarised in the direction in which the crystal conducts best, the ε₂ of the transitions between bands is already over 1 at 0.3 eV, the lowest energy that is looked at, so no onset is given. A clear window, in which it stays under 1 just above the plasmon, is looked for only where the plasmon lies under 5 eV.", "At 633 nm, by axis, ε is −11 + 13i along b, −7.0 + 15i perpendicular to the ab plane and −0.78 + 11i along a. Depending on the polarisation, the reflectance runs from 47 to 67%, a contrast of 20 points.", "The absorption of a small sphere of it in water has no strong, clear peak between 0.5 and 5 eV, but rises to 112 μm² per μm³ by 5 eV. The sphere's plasmon needs ε₁ near −3.5 and a small ε₂.", "From 2.48 eV to 4.09 eV, ε₁ is negative for one polarisation and positive for another, and that is the widest of several such stretches. But to count as hyperbolic it has to be larger in size than ε₂ in both, and no such range is 0.05 eV wide. Within that stretch it comes nearest at 3.48 eV, where ε is −4.1 + 7.0i at 46° from c and 2.7 + 7.7i at 18° from a."]}, "run_times": {"this_property": ["r²SCAN single point with independent-particle optics (7 atoms, 360 k-points, 180-point k-mesh for the optics, 116 bands, k·p interpolation between the k-points): 77 s on 4 vCPUs (AMD EPYC)."]}}